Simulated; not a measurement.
{"formula": "Ag2WO4", "space_group": "Pnnm", "property": "the optical frequencies, with the atoms that move in each", "method": {"name": "lattice dynamics at Γ, starting from the crystal as relaxed in r²SCAN0", "program": "our DFT code", "run_in": "r²SCAN0", "as_run": ["Our DFT code calculated the vibrations at Γ by perturbation theory in r²SCAN0, for the relaxed crystal. The force constants come from a coarser k-mesh than usual, and are corrected by the change that r²SCAN shows between the two."], "in_general": "The harmonic frequencies at the zone centre of the primitive cell are calculated in the ground state's own method and magnetic order, for a metal or an insulator. They leave out the longitudinal shift, anharmonicity and the rest of the zone, so they can't show that a crystal is stable. Against 15 or more crystals' measurements, r²SCAN's and HSE06's highest frequency was typically 2 or 3% off, more if soft. Our DFT code gives the force constants, or VASP the forces on displaced atoms, from which our own scripts take them. The scripts impose the crystal's symmetry and the acoustic sum rule, and find the modes."}, "notes": ["Our DFT code calculated the vibrations at Γ by perturbation theory in r²SCAN0, for the relaxed crystal. The force constants come from a coarser k-mesh than usual, and are corrected by the change that r²SCAN shows between the two."], "caution": "Some of these results are doubtful; see the notes after them.", "structure": {"cell": {"a": 5.847, "b": 10.887, "c": 12.124}, "sites": [["Ag", "2a", 0, 0, 0], ["Ag", "2c", 0, 0.5, 0], ["Ag", "4e", 0, 0, 0.3245], ["Ag", "8h", 0.0189, 0.2418, 0.1771], ["W", "4f", 0, 0.5, 0.3551], ["W", "4g", 0.4648, 0.7494, 0], ["O", "4g", 0.2098, 0.6582, 0], ["O", "4g", 0.3542, 0.0893, 0], ["O", "8h", 0.1241, 0.8115, 0.3874], ["O", "8h", 0.1843, 0.5805, 0.2653], ["O", "8h", 0.2017, 0.3701, 0.3895]], "relaxed_in": "r²SCAN0", "starting_structure": "a calculated one from the Materials Project"}, "values": {"lowest_optical_vibration_at_Γ_in_cm⁻¹": -8, "highest_vibration_at_Γ_without_the_longitudinal_shift_in_cm⁻¹": 934}, "notes_on_the_results": {"notes": ["Optical vibrations at Γ in cm⁻¹, each with the element that has the largest share of its kinetic energy: 8i (44% W), 13 (43% W), 26 (45% W), 30 (57% Ag), 31 (47% Ag), 32 (42% Ag), 36 (92% Ag), 38 (87% Ag), 38 (68% Ag), 38 (91% Ag), 39 (94% Ag), 40 (91% Ag), 41 (99% Ag), 42 (90% Ag), 43 (91% Ag), 44 (60% Ag), 44 (98% Ag), 46 (79% Ag), 47 (100% Ag), 47 (87% Ag), 50 (74% Ag), 51 (91% Ag), 52 (76% Ag), 54 (88% Ag), 56 (61% Ag), 59 (91% Ag), 60 (57% Ag), 60 (98% Ag), 61 (79% Ag), 62 (97% Ag), 62 (90% Ag), 64 (95% Ag), 65 (64% Ag), 66 (96% Ag), 66 (81% Ag), 67 (94% Ag), 70 (74% Ag), 76 (85% Ag), 78 (62% W), 82 (71% Ag), 83 (82% Ag), 84 (58% Ag), 85 (93% Ag), 86 (62% Ag), 89 (74% Ag), 95 (93% Ag), 105 (55% Ag), 105 (63% Ag), 106 (96% Ag), 106 (71% O), 115 (52% W), 117 (81% Ag), 117 (53% W), 118 (59% Ag), 119 (50% Ag), 120 (48% O), 121 (84% Ag), 128 (75% W), 130 (48% Ag), 133 (44% W), 133 (60% W), 137 (57% Ag), 144 (57% O), 145 (48% Ag), 152 (67% O), 153 (86% O), 166 (65% O), 174 (52% Ag), 178 (55% Ag), 187 (42% O), 190 (43% O), 191 (68% W), 193 (56% O), 193 (69% W), 194 (48% O), 201 (59% O), 203 (96% O), 207 (45% O), 211 (49% W), 218 (97% O), 219 (70% O), 222 (61% O), 227 (83% O), 228 (66% O), 229 (80% O), 259 (97% O), 260 (96% O), 262 (48% O), 263 (47% O), 264 (91% O), 284 (94% O), 285 (83% O), 298 (87% O), 312 (94% O), 315 (95% O), 317 (95% O), 324 (94% O), 326 (95% O), 329 (95% O), 332 (99% O), 333 (94% O), 335 (99% O), 336 (94% O), 337 (90% O), 346 (84% O), 346 (83% O), 346 (96% O), 349 (91% O), 351 (95% O), 362 (96% O), 367 (96% O), 371 (98% O), 382 (97% O), 385 (94% O), 391 (95% O), 392 (93% O), 399 (97% O), 399 (95% O), 406 (94% O), 410 (93% O), 410 (95% O), 411 (93% O), 417 (94% O), 427 (98% O), 436 (97% O), 452 (96% O), 458 (96% O), 499 (99% O), 501 (99% O), 503 (100% O), 505 (100% O), 533 (100% O), 534 (100% O), 591 (94% O), 601 (94% O), 604 (96% O), 607 (94% O), 611 (94% O), 626 (97% O), 657 (97% O), 663 (95% O), 690 (94% O), 690 (95% O), 691 (96% O), 724 (95% O), 762 (91% O), 763 (91% O), 777 (92% O), 779 (92% O), 781 (92% O), 783 (92% O), 789 (92% O), 805 (91% O), 812 (90% O), 817 (90% O), 836 (90% O), 840 (90% O), 904 (99% O), 906 (98% O), 914 (97% O), 915 (98% O), 917 (98% O), 917 (98% O), 932 (96% O), 934 (96% O). In a polar crystal these are the transverse frequencies.", "The lowest frequency is too near zero to tell whether the crystal would distort, since for such a vibration a real one under 22 cm⁻¹ can't be told from an imaginary one.", "By site, the lowest vibration's kinetic energy is 27% W2, 23% O3, 17% W1, 12% O4 and 11% Ag4.", "With an imaginary vibration, no element's frequency in step with its copies is given, nor the root mean square of all."], "on_the_method": {"caveats": ["The lowest frequency is too near zero to tell whether the crystal would distort, since for such a vibration a real one under 22 cm⁻¹ can't be told from an imaginary one."]}}, "run_times": {"this_calculation": ["Our DFT code, r²SCAN0 DFPT Γ-point phonons with their ground state (56 atoms, 6 k-points): 6.1 h on 32 vCPUs (Intel Xeon).", "Our DFT code, r²SCAN DFPT Γ-point phonons with their ground state, 2 runs (56 atoms): 3.1 min (6 k-points) and 6.9 min (24 k-points) on 16 vCPUs (AMD EPYC).", "Together these used 198 vCPU-hours."]}}